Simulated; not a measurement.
{"material": "amorphous SiO₂/largely crystalline HfO₂ with an oxide layer of 50% Hg and 50% Mo", "family": "dipole layers between amorphous silica and largely crystalline hafnia", "design": {"dopant": "Mo", "codopant": "Hg", "share": 50}, "added_cations_1e14_per_cm2": {"Hg": 3.63, "Mo": 3.63}, "method": "Learned potentials made this structure. NEP89 quenched the two films, and PET-MAD relaxed them, and then, with every mass set to 25 u, melted the middle of the stack at 5000 K, held it at 3200 K for 4.5 ps, cooled it to 1400 K in 9 ps and then to 100 K, and relaxed it. r²SCAN at 500 eV (PAW, Γ point, dipole correction) then relaxed it for up to 12 steps, towards 0.12 eV/Å. Atoms tagged 0 stayed where the potentials put them, and those tagged 2 moved as one body. The undoped stacks' and crystalline oxides' values were calculated beforehand in the DFT code, with the same PAW files. A threshold shift is the vacuum step of a blank, which is the same stack with a layer of HfO₂, less this stack's.", "check_against_measurements": "This method missed its check: for six elements, differences between mean shifts were 0.32 V off, where 0.25 was allowed and predicting no change gives 0.44. That supports a large change's direction, and not its size. The other quantities are unchecked. No measured shift was compared for Hg. No measured shift was compared for Mo.", "limits": "There is no silicon channel, gate metal or fixed charge, and the layer was put at the interface by hand. The potentials have no explicit long-range electrostatics. PET-MAD's energies favour large dipoles more than r²SCAN's do, so it probably exaggerates differences between layers. The slab's free faces can set its gap. The melt's height is fixed by an assumed volume for each oxide, which the added thickness mostly repeats.", "note": "This is one small glass. Its step scatters from glass to glass by 0.6 to 1.2 V, depending on the layer, so only the mean of many is a prediction. A state's shares are as the DFT code divides it among the atoms, and another division would give other shares.", "zero_of_the_shifts": "The blank only adds HfO₂ to HfO₂, which should shift nothing, yet its vacuum step lies 0.26 ± 0.05 V from that of the stack with no layer, for an unknown cause. So the zero of these shifts is unsure by about that much, and those from the blank were mostly more negative than the measured ones.", "threshold_shift_of_all_cells_V": {"mean": -0.669, "standard_error": 0.073, "cells": 98, "mean_from_the_stack_with_no_layer": -0.416}, "r2SCAN": {"vacuum_step_hafnia_less_silica_eV": -0.436, "slab_gap_eV": 2.167, "highest_filled_state_shares": {"Si": 0.0, "O": 0.95, "Hf": 0.04, "Hg": 0.01, "Mo": 0.0}, "lowest_empty_state_shares": {"Si": 0.02, "O": 0.43, "Hf": 0.0, "Hg": 0.21, "Mo": 0.34}, "threshold_shift_V": -1.417, "largest_force_left_eV_per_angstrom": 0.112, "dopants": {"Hg": {"effective_coordination_number": 2.58, "oxygen_bond_angstrom": 2.069, "share_of_its_oxygens_on_Si": 0.6, "share_of_its_oxygens_on_Hf": 0.4}, "Mo": {"effective_coordination_number": 3.84, "oxygen_bond_angstrom": 1.764, "share_of_its_oxygens_on_Si": 0.31, "share_of_its_oxygens_on_Hf": 0.31}}, "Si_O_Si_bridges": 42, "oxygens_on_one_Si": 12, "O_O_bonds": 0}, "structure_from_the_learned_potentials": {"cell_angstrom": [10.5, 10.5, 30.0], "elements": "Si Si Si O O O O O Si O O O O O O O O O Si O Si O O O Si O O O O O Si O Si O O Si Si O Si Si Si O O O Si O O O Si O O Si O Si Si O O O O O O O O Si O O O Si Si O Si Si Hf O O Hf Hf O Hf O O O O O O Hf O Hf O Hf Hf O O Hf Hf O O O O Hf O O Hf O O O O Hf Hf Hf O Hf O O O O O Hf O O O O O Hf O Hf Hf O Hf O O O Hf O Hf O O O O O Hf O O O O O Hg O Mo O Mo O O O Hg Hg O Mo O Mo O O O O O O O Hg", "tags": "101000110010010110110100101010110101100011110110011011010001100101011000122122212221121222221212122211121121112211112121112121221111222221211121111111111111111111111111", "positions_angstrom": [[5.146, 9.466, 10.572], [5.356, 6.507, 5.896], [5.474, 1.702, 9.242], [4.18, 5.397, 5.734], [1.628, 4.806, 5.663], [1.114, 8.47, 7.83], [4.856, 2.605, 10.444], [2.193, 1.609, 15.738], [8.049, 5.33, 6.107], [6.78, 2.412, 8.56], [9.651, 1.195, 13.263], [6.089, 2.103, 6.043], [2.906, 4.525, 7.959], [6.864, 0.008, 14.164], [0.042, 10.028, 6.031], [8.832, 3.07, 11.457], [5.627, 4.389, 12.27], [6.75, 5.894, 5.302], [3.104, 5.567, 9.163], [5.794, 9.366, 12.065], [1.043, 8.726, 6.237], [5.536, 8.115, 9.774], [2.514, 9.02, 5.678], [9.442, 9.755, 8.364], [0.593, 1.661, 9.534], [4.476, 9.098, 7.582], [3.542, 9.5, 10.642], [7.927, 3.803, 6.616], [1.922, 10.393, 12.472], [8.487, 1.21, 6.812], [9.878, 4.039, 10.71], [2.006, 1.015, 10.001], [0.017, 8.71, 8.987], [0.274, 4.708, 11.908], [3.513, 2.834, 6.022], [2.064, 10.124, 10.867], [9.1, 1.506, 11.794], [0.571, 7.324, 5.577], [4.574, 1.642, 6.395], [4.758, 7.742, 8.416], [2.666, 2.521, 17.025], [9.987, 0.983, 10.53], [5.793, 0.256, 9.881], [7.47, 2.952, 14.15], [0.358, 5.767, 6.016], [0.487, 3.242, 9.813], [0.888, 9.145, 10.306], [5.62, 6.753, 7.478], [9.351, 6.058, 8.542], [1.885, 5.705, 10.214], [9.046, 4.989, 9.714], [4.083, 9.208, 6.001], [4.418, 5.137, 10.015], [1.83, 5.123, 11.719], [9.804, 0.37, 7.235], [9.667, 7.407, 9.363], [4.896, 7.964, 5.276], [0.142, 5.61, 7.637], [4.504, 1.344, 8.0], [7.688, 0.692, 11.733], [2.98, 3.961, 11.853], [0.369, 1.413, 7.939], [4.37, 0.25, 5.577], [4.515, 4.016, 11.192], [9.456, 5.36, 5.281], [2.139, 6.257, 12.846], [3.315, 7.041, 8.582], [1.484, 6.638, 14.264], [7.158, 9.994, 12.646], [8.207, 6.273, 7.428], [3.06, 4.377, 6.335], [7.349, 2.369, 7.024], [7.344, 6.17, 17.289], [9.842, 5.156, 24.668], [6.345, 7.963, 24.723], [8.166, 0.74, 20.12], [1.095, 9.114, 24.292], [9.844, 10.406, 24.669], [8.092, 3.863, 24.296], [5.74, 6.292, 15.764], [1.094, 7.644, 22.901], [1.092, 5.12, 22.71], [2.842, 5.156, 24.663], [8.1, 7.385, 15.352], [0.86, 7.88, 19.858], [2.844, 1.28, 23.193], [8.647, 7.841, 18.138], [8.095, 9.113, 24.296], [6.34, 2.713, 24.724], [6.342, 1.277, 23.198], [1.093, 3.864, 24.291], [8.091, 2.392, 22.91], [6.462, 1.051, 21.252], [2.844, 6.53, 23.193], [8.513, 4.412, 20.618], [4.602, 10.369, 22.711], [2.922, 6.456, 21.065], [2.844, 7.966, 24.719], [4.599, 5.12, 22.712], [4.594, 3.864, 24.294], [4.791, 2.584, 19.967], [2.271, 3.884, 20.603], [1.023, 5.741, 20.371], [8.094, 7.643, 22.907], [9.418, 9.771, 15.527], [7.658, 2.84, 19.695], [8.092, 5.117, 22.713], [4.691, 7.365, 19.915], [7.679, 7.656, 20.01], [4.893, 0.268, 20.381], [4.596, 7.644, 22.905], [9.841, 1.278, 23.196], [3.448, 7.503, 18.034], [10.362, 3.911, 20.222], [6.249, 6.431, 21.091], [6.047, 8.917, 20.432], [8.092, 10.368, 22.714], [6.01, 2.578, 18.308], [6.343, 5.154, 24.67], [9.832, 1.452, 21.064], [3.767, 9.757, 16.386], [4.261, 2.441, 17.234], [1.092, 10.369, 22.709], [10.001, 9.263, 18.548], [9.846, 7.966, 24.719], [1.706, 9.353, 20.855], [4.597, 9.114, 24.294], [1.091, 2.393, 22.902], [1.162, 2.126, 20.193], [6.145, 0.614, 18.852], [3.552, 9.121, 20.186], [9.691, 6.292, 21.112], [6.345, 6.528, 23.197], [4.594, 2.394, 22.904], [9.842, 6.529, 23.195], [6.344, 10.404, 24.672], [2.845, 10.406, 24.662], [9.012, 0.43, 18.351], [2.841, 2.716, 24.717], [0.262, 7.722, 14.072], [4.153, 4.257, 20.775], [2.775, 1.044, 21.081], [9.844, 2.716, 24.721], [8.892, 9.259, 20.32], [0.904, 5.551, 18.316], [9.249, 5.535, 16.646], [3.362, 0.929, 13.418], [0.916, 0.013, 19.57], [6.511, 1.724, 14.803], [1.126, 8.969, 17.108], [2.764, 8.436, 16.714], [0.862, 5.367, 15.002], [10.383, 3.166, 16.792], [1.843, 2.181, 18.371], [0.531, 1.562, 14.634], [5.679, 5.359, 13.998], [2.387, 4.12, 16.66], [0.349, 4.796, 16.767], [4.815, 2.045, 14.265], [9.132, 8.458, 14.505], [2.632, 7.354, 15.171], [6.165, 7.3, 18.487], [8.288, 8.836, 12.887], [6.569, 4.333, 17.423], [8.034, 5.64, 19.224], [6.821, 1.714, 16.503], [4.472, 5.35, 19.249], [4.266, 5.141, 16.899]]}, "structure_after_r2SCAN": {"cell_angstrom": [10.5, 10.5, 30.0], "elements": "Si Si Si O O O O O Si O O O O O O O O O Si O Si O O O Si O O O O O Si O Si O O Si Si O Si Si Si O O O Si O O O Si O O Si O Si Si O O O O O O O O Si O O O Si Si O Si Si Hf O O Hf Hf O Hf O O O O O O Hf O Hf O Hf Hf O O Hf Hf O O O O Hf O O Hf O O O O Hf Hf Hf O Hf O O O O O Hf O O O O O Hf O Hf Hf O Hf O O O Hf O Hf O O O O O Hf O O O O O Hg O Mo O Mo O O O Hg Hg O Mo O Mo O O O O O O O Hg", "tags": "101000110010010110110100101010110101100011110110011011010001100101011000122122212221121222221212122211121121112211112121112121221111222221211121111111111111111111111111", "positions_angstrom": [[5.105, 9.466, 10.552], [5.356, 6.507, 5.896], [5.484, 1.674, 9.235], [4.18, 5.397, 5.734], [1.628, 4.806, 5.663], [1.114, 8.47, 7.83], [4.835, 2.55, 10.427], [2.027, 1.331, 15.729], [8.049, 5.33, 6.107], [6.78, 2.412, 8.56], [9.514, 1.13, 13.218], [6.089, 2.103, 6.043], [2.906, 4.525, 7.959], [6.764, 0.047, 14.121], [0.042, 10.028, 6.031], [8.738, 3.032, 11.415], [5.53, 4.278, 12.291], [6.75, 5.894, 5.302], [3.091, 5.566, 9.171], [5.681, 9.395, 12.066], [1.043, 8.726, 6.237], [5.513, 8.098, 9.786], [2.514, 9.02, 5.678], [9.442, 9.755, 8.364], [0.556, 1.664, 9.536], [4.476, 9.098, 7.582], [3.506, 9.522, 10.572], [7.927, 3.803, 6.616], [1.922, 10.385, 12.475], [8.487, 1.21, 6.812], [9.793, 4.008, 10.689], [1.964, 1.046, 10.031], [0.017, 8.71, 8.987], [0.202, 4.659, 11.876], [3.513, 2.834, 6.022], [2.044, 10.141, 10.872], [9.008, 1.463, 11.746], [0.571, 7.324, 5.577], [4.574, 1.642, 6.395], [4.758, 7.742, 8.416], [2.447, 2.243, 17.041], [9.933, 0.974, 10.499], [5.801, 0.213, 9.828], [7.393, 2.956, 14.338], [0.358, 5.767, 6.016], [0.411, 3.244, 9.779], [0.868, 9.162, 10.306], [5.62, 6.753, 7.478], [9.351, 6.058, 8.542], [1.862, 5.694, 10.215], [8.994, 4.993, 9.701], [4.083, 9.208, 6.001], [4.387, 5.103, 10.029], [1.768, 5.037, 11.692], [9.804, 0.37, 7.235], [9.673, 7.403, 9.361], [4.896, 7.964, 5.276], [0.142, 5.61, 7.637], [4.504, 1.344, 8.0], [7.617, 0.626, 11.662], [2.897, 3.852, 11.77], [0.369, 1.413, 7.939], [4.37, 0.25, 5.577], [4.452, 3.945, 11.174], [9.456, 5.36, 5.281], [2.078, 6.083, 12.891], [3.315, 7.041, 8.582], [1.322, 6.44, 14.269], [7.07, 9.981, 12.637], [8.207, 6.273, 7.428], [3.06, 4.377, 6.335], [7.349, 2.369, 7.024], [7.108, 5.865, 17.304], [9.564, 4.834, 24.668], [6.068, 7.641, 24.724], [7.899, 0.384, 20.165], [0.818, 8.792, 24.293], [9.566, 10.084, 24.669], [7.815, 3.542, 24.297], [5.529, 6.113, 15.807], [0.816, 7.322, 22.902], [0.815, 4.798, 22.71], [2.565, 4.834, 24.664], [7.965, 7.126, 15.243], [0.604, 7.557, 19.868], [2.566, 0.959, 23.194], [8.417, 7.494, 18.15], [7.818, 8.791, 24.297], [6.063, 2.392, 24.724], [6.065, 0.955, 23.199], [0.816, 3.542, 24.292], [7.814, 2.071, 22.911], [6.182, 0.74, 21.247], [2.567, 6.208, 23.194], [8.248, 4.073, 20.631], [4.325, 10.048, 22.711], [2.664, 6.115, 21.06], [2.567, 7.644, 24.719], [4.322, 4.799, 22.712], [4.317, 3.542, 24.294], [4.55, 2.348, 19.999], [1.997, 3.57, 20.578], [0.75, 5.413, 20.363], [7.817, 7.321, 22.908], [9.239, 9.518, 15.496], [7.412, 2.503, 19.698], [7.815, 4.795, 22.714], [4.428, 7.084, 19.907], [7.421, 7.318, 20.021], [4.603, -0.038, 20.394], [4.319, 7.323, 22.906], [9.564, 0.956, 23.197], [3.219, 7.289, 18.045], [10.091, 3.588, 20.195], [5.96, 6.104, 21.085], [5.792, 8.61, 20.432], [7.816, 10.046, 22.714], [5.761, 2.289, 18.36], [6.066, 4.832, 24.671], [9.559, 1.133, 21.066], [3.508, 9.569, 16.418], [4.033, 2.156, 17.264], [0.815, 10.048, 22.71], [9.743, 8.944, 18.556], [9.569, 7.644, 24.72], [1.427, 9.036, 20.87], [4.32, 8.792, 24.295], [0.814, 2.071, 22.903], [0.888, 1.816, 20.179], [5.806, 0.315, 18.834], [3.272, 8.811, 20.214], [9.408, 5.961, 21.1], [6.068, 6.206, 23.198], [4.317, 2.073, 22.905], [9.566, 6.207, 23.196], [6.067, 10.082, 24.673], [2.568, 10.085, 24.663], [8.722, 0.088, 18.382], [2.564, 2.394, 24.718], [0.117, 7.516, 13.975], [3.865, 4.014, 20.766], [2.504, 0.737, 21.07], [9.567, 2.394, 24.722], [8.639, 8.916, 20.332], [0.652, 5.226, 18.31], [9.015, 5.247, 16.632], [3.312, 0.92, 13.496], [0.642, -0.308, 19.584], [6.406, 1.701, 14.897], [0.864, 8.696, 17.112], [2.531, 8.228, 16.737], [0.668, 5.182, 15.002], [10.173, 2.88, 16.694], [1.59, 1.868, 18.353], [0.387, 1.356, 14.617], [5.514, 5.217, 14.038], [2.16, 3.834, 16.654], [0.119, 4.519, 16.732], [4.704, 2.087, 14.388], [8.978, 8.235, 14.432], [2.446, 7.157, 15.195], [5.932, 6.993, 18.505], [8.134, 8.76, 12.855], [6.28, 4.04, 17.361], [7.737, 5.283, 19.232], [6.713, 1.477, 16.576], [4.199, 5.075, 19.213], [4.038, 4.864, 16.88]]}, "run_times": ["melt and quench of 2 cells with the learned potential PET-MAD, 64 runs (168 atoms): 3,523 to 6,731 s each on 4 vCPUs (AMD EPYC, Intel Xeon).", "r²SCAN relaxation, 121 runs (168 atoms): 166 to 1,417 s each on 16 vCPUs (AMD EPYC, Intel Xeon).", "HSE06 single point, 3 runs (168 atoms): 482 to 1,076 s each on 16 vCPUs (AMD EPYC, Intel Xeon)."]}